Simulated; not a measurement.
{"formula": "Cs4GeSe4", "space_group": "P4_2/nmc", "property": "refractive index and optical absorption", "method": {"name": "r²SCAN+rVV10 by independent particles, moved to HSE06's gap, without excitons, local fields, phonons or spin–orbit coupling", "program": "dft", "known_error": "In our tests on 54 crystals with direct gaps over 1.2 eV, it missed the refractive index measured below the gap by 3% on average, while Abbe numbers were about a quarter too high, and absorption near the edge was often only half the measured."}, "notes": ["The onsets share the error of HSE06's gap. In our tests on 150 semiconductors to which it gave 1 to 4 eV, HSE06 missed the measured gap by 0.3 eV on average, and was up to about 1 eV too narrow in ionic ones.", "The remaining notes are on the crystal's structure and ground state.", "The gap in r²SCAN+rVV10 is typically 20 to 30% too narrow, by our tests."], "caution": "Some of these results are doubtful; see the notes after them.", "values": {"refractive_index_at_long_wavelengths": 2.01, "electronic_permittivity": 4.02, "refractive_index_at_589_nm": 2.1, "refractive_index_at_589_nm_by_polarisation": {"across c": 2.11, "along c": 2.09}, "birefringence_at_long_wavelengths": 0.017, "birefringence_at_589_nm": 0.019, "abbe_number": 13, "onset_of_direct_absorption_at_1_per_μm_eV": 3.22, "onset_above_band_gap_eV": 0.27, "onset_of_direct_absorption_at_10_per_μm_eV": 3.46, "direct_absorption_at_589_nm_per_μm": 0, "efficiency_of_an_ideal_solar_cell_0.5_μm_thick_by_direct_absorption_percent": 2.9}, "structure": {"origin_choice": 2, "cell": {"a": 9.894, "c": 7.351}, "sites": [["Cs", "8g", 0.25, 0.0291, 0.5898], ["Ge", "2a", 0.75, 0.25, 0.75], ["Se", "8g", 0.25, 0.5495, 0.0732]], "relaxed_in": "r²SCAN+rVV10", "starting_structure": "a calculated one from the Alexandria database"}, "ground_state": {"method": "r²SCAN+rVV10", "program": "dft", "energy_above_hull_meV_per_atom": 16, "magnetic_order": "none"}, "notes_on_the_results": {"notes": ["Every transition is moved up by 0.59 eV, which makes the least direct gap 2.95 eV, as in HSE06. That is also its band gap.", "The transition across r²SCAN+rVV10's least direct gap, at Γ, is weak: its Kane energy 2|p|²/m is 0.10 eV, as a mean over polarisations (0.16 across c and 0.00 along c). That is summed over the 2 transitions within about 0.03 eV of the lowest. The first transition at that point whose mean Kane energy is 1 eV or more lies 0.46 eV higher.", "Some polarisation reaches 1 per μm at 3.19 eV, and at 3.36 eV all of them do, a spread of 0.17 eV. By axis, it is first reached at 3.19 eV across c and 3.36 eV along c.", "Up to 10 eV, the mean ε₂, smoothed by 0.1 eV, has peaks of 2.6 at 3.8 eV, 9.9 at 6.0 eV and 4.4 at 7.7 eV.", "Sunlight (AM1.5G) offers 2.2 mA/cm² above the band gap of 2.95 eV, of which a film 500 nm thick on a mirror, with no reflection at its front, absorbs 1.2. With only the radiative loss of a perfect absorber with that gap, a film's efficiency would be 2.9%.", "Spin–orbit coupling, which is left out, narrows the band gap by 0.07 eV, and may move the onsets by as much.", "The remaining notes are on the crystal's structure and ground state.", "The crystal lies 16 meV per atom above another structure of this formula, one built by analogy with a form of Cs₄SiSe₄, in space group P-43n."]}, "run_times": {"this_property": ["HSE06 single point with band energies (18 atoms, 3×3×3 k-mesh, bands at 6 k-points): 31 s on 32 vCPUs (Intel Xeon).", "r²SCAN+rVV10 single point with independent-particle optics (18 atoms, 24 k-points, 12-point k-mesh for the optics, 234 bands, k·p interpolation between the k-points): 79 s on 4 vCPUs (AMD EPYC).", "r²SCAN+rVV10 single point with independent-particle optics (18 atoms, 24 k-points, 1 k-point for the optics, 39 empty bands): 41 s on 4 vCPUs (AMD EPYC).", "Together these used 25 vCPU-minutes."]}}